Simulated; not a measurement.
{"property": "capture of carriers at a defect's level", "host": "α-Al₂O₃", "formula": "Al2O3", "space_group": "R-3c", "defect": "Ni on a site of Al", "symbol": "Ni_Al", "level": "(+1/0)", "series": ["Capture at the levels of Ni_Al in α-Al₂O₃", "Capture at the (+1/0) level of Ni_Al in α-Al₂O₃, alone and with a neighbouring defect", "Capture at the (+1/0) level of defects on a site of Al in α-Al₂O₃", "Capture at the (+1/0) level of Ni on a cation's site, in several hosts"], "method": "Every value is calculated by DFT, and not measured, in our plane-wave PAW DFT code. Each is under its method's name: the screened hybrid HSE06; DD-r²SCAN, which is r²SCAN with a share of 1/ε∞ = 0.322 of unscreened exact exchange; the middle-range hybrid HISS; or plain r²SCAN, whose gap is too narrow. The cell has 190 sites, on r²SCAN's lattice, with one mean-value k-point and smooth cutoffs centred on 510 eV (HSE06 and HISS) and 540 eV (DD-r²SCAN and r²SCAN). Each charge's start came from a search of many sites, shapes and spins in r²SCAN and HSE06. HSE06 relaxed those starts. To find two states that a downhill path joins, one charge's structure is then given the other charge and relaxed. Each method relaxed both states at those spins, and followed each along the line through the minima, with closed shells kept unpolarised. Lower electronic states were searched for at both minima's structures, and not at the other points. The points take a looser SCF tolerance than the default, which moved a test's energy by under 0.2 meV. Where the carrier leaves its orbital on the defect, the difference of the two curves is extended as a straight line. Levels have Kumagai and Oba's correction (Phys. Rev. B 89, 195205), and count from that method's own band edges. The ions beyond the cell are added, as a second vibration that a point charge displaces, to the relaxation energies, Huang–Rhys factors, light, barriers and cross-sections. Cross-sections follow Alkauskas, Yan and Van de Walle (Phys. Rev. B 90, 075202), on each method's anharmonic curves. All take HSE06's electron–phonon coupling with the bands within 26 meV of the edge, uncorrected for the cell's charge, and a point charge's Sommerfeld factor at HSE06's harmonic mean mass. That analysis is by our own code. There is no spin–orbit coupling, dispersion term, vibrational entropy or narrowing of the gap by vibrations.", "lab_check": {"result": "This kind missed most of the marks that were set before it was compared with measurements. Only its levels passed. The figures are HSE06's, mostly for Si, Ge and GaN, and no gate oxide or silicon nitride was checked.", "levels": "Passed in HSE06 and DD-r²SCAN, and missed in the other two. 55 of 57 were found, and missed by 0.13 eV on average (10% of the gap), and by up to 0.67. DD-r²SCAN's missed by 0.13, HISS's by 0.18 and r²SCAN's by 0.28. Differences within a host missed by 0.14 eV, which is 90% of their mean size, though those over 0.2 eV had the right sign in 93% of pairs. The only three in oxides (Ga₂O₃ and ZnO) were all about 0.4 eV too shallow (34 to 71% of their depth). HSE06's gaps of GaN and AlN are 8% too narrow, and the other hybrids' 5 to 16% too wide. Oxides' gaps may be further off.", "relaxation_energies": "Missed. 20 were too large by 0.17 eV on average (53% of the measured mean), as an offset and not a factor, and the other hybrids' were larger still. In GaN about 0.07 eV of that comes from how the measured ones are defined. Changes within a host were good to 28%, and those over 0.1 eV had the right sign in 96% of pairs. Ten phonon energies were 37% too low, largely as they leave out the ions beyond the cell.", "light": "Missed. All 16 energies were too low, by 0.45 eV on average (17%; DD-r²SCAN's missed by 12% and HISS's by 11%) and by up to 1.3 in ZnO, though changes over 0.2 eV within a host all had the right sign. Ten widths in GaN were within 11% on average, but their order was unreliable.", "cross_sections": "Missed badly. 30 of 44 got a value. The 16 that release under three times their relaxation energy were off by a median factor of 10, and by up to 10⁵. The other 14 were off by a median factor of about 6,000, and by up to 10¹⁰ or more, nearly all too low, as were all 7 at attractive centres.", "barriers": "Missed. The cross-sections' own had a value for only 11, which missed by 0.02 eV on average, or as much as their size. Of the 16 classical barriers on the curves, 8 were under 0.1 eV, and the rest were 0.12 to 2.3 eV. So a high barrier or a small cross-section here doesn't show that the real capture is slow."}, "known_error": "A random sample, of 69 levels of 25 defects, was repeated in HSE06 in a cell about twice as large, at one k-point. In gaps over 2 eV the levels moved by 0.3% of the gap on average, the relaxation energies by 1.5% of their mean and the barriers by 5% of theirs. In narrower gaps those were 1.3%, 7% and 27%, the last mostly in a few cases. Cross-sections typically moved under twofold, but at worst by over 10⁵ (in Ge). By the later, fuller set of those repeats, about one in nine distances between the minima, and one in seven Huang–Rhys factors, moved by 10% or more. Searching 26 crossings in all coordinates changed their barriers by about 20% of their mean, and lowered 5 by over 0.1 eV. In a small cell, VASP's HSE06 repeated 172 sums of the two relaxation energies to 0.3% of their mean in the wider gaps, and to 0.5% in the narrower. In one more it ended in another electronic state, and was 55% higher. A barrier that rests on an extended curve is rough. Searching 47 defects again, with three times the random moves, found a state that was over 0.1 eV lower at 5 of their 154 stable charges (3%), all in oxides.", "definitions": "Q is the mass-weighted distance along the straight line from the higher charge's minimum (x = 0) to the lower's (x = 1). A charge's relaxation energy is its energy at the other's structure above its own minimum. Its phonon energy is from the cell's curvature along Q about that minimum, and its Huang–Rhys factor counts the phonons in its relaxation. A barrier on the curves is the least classical energy at which the two states meet, with the carrier at its band's edge. Tunnelling or a crossing off the line can make a real activation energy far lower, and a repulsive centre's field adds to it. Marcus's is (released − λ)²/4λ, for the mean relaxation energy λ, where the two are within twofold. A capture is inverted if it releases more than the final charge's relaxation energy. Light's energies are vertical ones, between the level and that band's edge. They're given where they lie in the gap and both charges keep the carrier on the defect, and don't show that it glows. A width is at half height, for a Gaussian. It takes one vibration along the line for all those in the cell, and so is narrower than they would give wherever soft and stiff ones both take part. A cross-section is for direct capture by many phonons alone, into one final structure, and is the coefficient over √(3kT/m), with the density-of-states mass. It leaves out capture through excited or hydrogen-like states, other vibrations, Auger capture and light, so a real one can be far larger. The carrier is taken to be in its band, though many oxides trap holes by themselves. A host's atom between the sites, with an empty site beside it, has sometimes just swung aside by about 1 Å, with its bonds whole. A small v is a vacancy.", "notes_with_values_in_HSE06_unless_they_name_another_method": ["Some of these results are doubtful; see the notes after them."], "band_gap_eV": {"HSE06": 8.11, "DD-r²SCAN": 10.15, "HISS": 9.45, "r²SCAN": 7.15}, "level_above_valence_band_eV": {"HSE06": 1.48, "DD-r²SCAN": 1.9, "HISS": 1.69, "r²SCAN": 1.27}, "distance_between_the_minima_u½Å": {"HSE06": 1.21, "DD-r²SCAN": 1.29, "HISS": 1.27, "r²SCAN": 1.1}, "longest_move_of_an_atom_Å": {"HSE06": 0.14, "DD-r²SCAN": 0.16, "HISS": 0.15, "r²SCAN": 0.1}, "part_of_each_relaxation_energy_from_ions_beyond_the_cell_eV": 0.39, "states": [{"charge": 1, "net_spin_μB": 0, "structure_in_HSE06": "One Ni lies on a 6-fold site of Al, with 6 O at 1.87 to 1.88 Å.", "relaxation_energy_eV": {"HSE06": 1.13, "DD-r²SCAN": 1.27, "HISS": 1.25, "r²SCAN": 0.98}, "phonon_energy_meV": {"HSE06": 67, "DD-r²SCAN": 69, "HISS": 69, "r²SCAN": 66}, "Huang_Rhys_factor": {"HSE06": 15.0, "DD-r²SCAN": 16.0, "HISS": 16.0, "r²SCAN": 13.0}}, {"charge": 0, "net_spin_μB": 1, "structure_in_HSE06": "One Ni lies on a 6-fold site of Al, with 6 O at 1.89 to 2.04 Å.", "relaxation_energy_eV": {"HSE06": 1.22, "DD-r²SCAN": 1.35, "HISS": 1.33, "r²SCAN": 1.1}, "phonon_energy_meV": {"HSE06": 68, "DD-r²SCAN": 68, "HISS": 69, "r²SCAN": 69}, "Huang_Rhys_factor": {"HSE06": 16.0, "DD-r²SCAN": 18.0, "HISS": 17.0, "r²SCAN": 14.0}}], "electron_capture": {"reaction": "Ni_Al(+1) + e⁻ → Ni_Al(0)", "centre": "attractive", "energy_released_eV": {"HSE06": 6.63, "DD-r²SCAN": 8.25, "HISS": 7.76, "r²SCAN": 5.88}, "barrier_rests_on_an_extended_curve_in": "HSE06, DD-r²SCAN, HISS and r²SCAN", "barrier_on_the_curves_eV": {"HSE06": "over 2.5", "DD-r²SCAN": "over 2.5", "HISS": "over 2.5", "r²SCAN": "over 2.5"}, "Marcus's_barrier_eV": {"HSE06": "over 2.5", "DD-r²SCAN": "over 2.5", "HISS": "over 2.5", "r²SCAN": "over 2.5"}, "emitted_light_eV": {"HSE06": 5.41, "DD-r²SCAN": 6.9, "HISS": 6.43, "r²SCAN": 4.79}, "its_width_at_0_K_eV": {"HSE06": 0.72, "DD-r²SCAN": 0.75, "r²SCAN": 0.73}, "absorbed_light_that_frees_the_carrier_eV": {"HSE06": 7.76, "DD-r²SCAN": 9.52, "HISS": 9.0, "r²SCAN": 6.87}, "doubts_on_the_cross_section": "In HSE06 the capture releases over three times its relaxation energy, where one vibration gives far too little, and other routes usually take over. An attractive centre often captures much faster through its hydrogen-like states.", "direct_multiphonon_cross_section_at_300_K_cm²": {"HSE06": "under 1e-24", "DD-r²SCAN": "under 1e-24", "HISS": "under 1e-24", "r²SCAN": "under 1e-24"}, "in_HSE06": {"coupling_eV_per_u½Å": 0.053, "coupling_taken_at": "Ni_Al(0)", "Sommerfeld_factor_at_300_K": 10.0}}, "hole_capture": {"reaction": "Ni_Al(0) + h⁺ → Ni_Al(+1)", "centre": "neutral", "energy_released_eV": {"HSE06": 1.48, "DD-r²SCAN": 1.9, "HISS": 1.69, "r²SCAN": 1.27}, "barrier_on_the_curves_eV": {"HSE06": 0.03, "DD-r²SCAN": 0.09, "HISS": 0.04, "r²SCAN": 0.02}, "Marcus's_barrier_eV": {"HSE06": 0.02, "DD-r²SCAN": 0.07, "HISS": 0.03, "r²SCAN": 0.01}, "emitted_light_eV": {"HSE06": 0.35, "DD-r²SCAN": 0.63, "HISS": 0.44, "r²SCAN": 0.28}, "absorbed_light_that_frees_the_carrier_eV": {"HSE06": 2.7, "DD-r²SCAN": 3.25, "HISS": 3.02, "r²SCAN": 2.36}, "doubts_on_the_cross_section": "The coupling along the line is very weak, as it is where symmetry forbids it, so other vibrations, or a band just past the edge, may carry the capture. The coupling is that of one of several orbitals of nearly the same energy, so the carrier's own may differ.", "direct_multiphonon_cross_section_at_300_K_cm²": {"HSE06": 9.4e-18, "DD-r²SCAN": 3.7e-18, "HISS": 7.7e-18, "r²SCAN": 9.5e-18}, "its_range_among_the_hybrids_in_decades": 0.4, "in_HSE06": {"coupling_eV_per_u½Å": 0.002, "coupling_taken_at": "Ni_Al(+1)", "Sommerfeld_factor_at_300_K": 1.0, "coefficient_at_300_K_cm³_per_s": 7.5e-11, "cross_section_cm²": {"150 K": 1.3e-17, "450 K": 8e-18}, "its_activation_energy_near_300_K_eV": -0.01}}, "agreement_between_methods": {"the_level_lies": {"in the gap's lower half": "HSE06, DD-r²SCAN, HISS and r²SCAN"}, "the_lower_barrier_on_the_curves_is": {"the hole's": "HSE06, DD-r²SCAN, HISS and r²SCAN"}, "the_electron's_capture_is": {"inverted": "HSE06, DD-r²SCAN, HISS and r²SCAN"}, "the_hole's_capture_is": {"inverted": "HSE06, DD-r²SCAN, HISS and r²SCAN"}, "range_of_λ_among_the_hybrids_as_percent_of_its_mean": 11}, "atoms_in_HSE06": {"orbital_that_takes_the_carrier": "By Löwdin's projections at x = 0.5 and one k-point, which can make like atoms differ, it has 48% on Ni1 (mostly d), 15% on O3 (mostly p) and 15% on O5 (mostly p), and 1% on the half of the atoms that is furthest from the defect.", "bonds_and_near_distances_that_change_most_Å_from_+1_to_0": ["O5–Ni1 1.878 → 2.037", "O3–Al4 2.041 → 1.908", "O3–Ni1 1.870 → 1.988", "Al3–O5 1.920 → 1.828", "O1–Al5 2.042 → 1.973", "Al2–O3 1.885 → 1.819"], "columns": "atom | place at x = 0, in Å from the defect's middle | move to x = 1, in Å | moments at x = 0 and 1, in μB | Bader charges likewise", "nearest_atoms": ["Ni1 | 0.00 0.00 0.00 | 0.00 0.00 0.05 | 0.00 0.86 | 1.60 1.51", "O1 | -0.73 1.46 0.91 | 0.00 0.04 0.03 | 0.00 -0.01 | -1.43 -1.51", "O2 | 1.63 -0.10 0.91 | 0.03 -0.01 0.03 | 0.00 -0.01 | -1.43 -1.51", "O3 | -0.90 -1.36 0.91 | -0.09 -0.09 0.07 | 0.00 0.08 | -1.43 -1.61", "O4 | -1.44 -0.01 -1.21 | -0.01 0.01 0.00 | 0.00 -0.01 | -1.44 -1.52", "O5 | 0.70 1.25 -1.21 | 0.04 0.07 -0.10 | 0.00 0.09 | -1.44 -1.62", "O6 | 0.73 -1.24 -1.21 | 0.01 -0.01 0.00 | 0.00 -0.01 | -1.44 -1.53", "Al1 | 0.00 0.00 -2.61 | 0.02 0.03 0.06 | 0.00 0.00 | 2.59 2.59", "Al2 | 0.02 -2.75 1.80 | -0.03 0.00 0.00 | 0.00 0.00 | 2.59 2.59", "Al3 | 2.42 1.37 -2.07 | -0.01 0.02 -0.01 | 0.00 0.00 | 2.59 2.59", "Al4 | -2.40 -1.36 2.30 | 0.02 -0.03 -0.01 | 0.00 0.00 | 2.59 2.59", "Al5 | 0.02 2.76 2.30 | -0.01 -0.01 -0.03 | 0.00 0.00 | 2.59 2.59"]}, "curves_in_HSE06": {"columns": "x | Q in u½Å | the cell's energy in eV above its own minimum, of Ni_Al(+1) | of Ni_Al(0). Brackets mark a point that the curve leaves out, as one charge's electrons are changing their state there or before it, and a dash one that wasn't obtained.", "points": ["-1.67 | -2.02 | 2.627 | –", "-1.26 | -1.52 | 1.421 | –", "-0.85 | -1.03 | 0.617 | –", "-0.43 | -0.52 | 0.150 | (1.418)", "0.00 | 0.00 | 0.000 | 0.824", "0.25 | 0.30 | 0.048 | 0.462", "0.50 | 0.61 | 0.190 | 0.204", "0.75 | 0.91 | 0.419 | 0.051", "1.00 | 1.21 | 0.733 | 0.000", "1.42 | 1.71 | 1.430 | 0.138", "1.87 | 2.26 | 2.420 | 0.598", "2.33 | 2.82 | 3.642 | 1.401", "2.81 | 3.41 | (5.088) | 2.603"]}, "host_crystal": {"primitive_cell_Å": ["-4.7596 0.0000 0.0000", "2.3798 -4.1219 0.0000", "-2.3798 1.3740 4.3321"], "supercell_matrix": [[-2, -3, -1], [0, 2, -1], [3, 0, -1]], "nearest_image_Å": 12.7, "means_over_directions_in_r²SCAN": {"optical_permittivity": 3.1, "static_permittivity": 10.1, "mean_longitudinal_optical_phonon_meV": 108}, "masses_of_one_band_and_valley_in_HSE06": {"electron": {"density_of_states": 0.38, "harmonic_mean": 0.38}, "hole": {"density_of_states": 2.1, "harmonic_mean": 0.9}}}, "notes_on_the_results": {"notes_with_values_in_HSE06_unless_they_name_another_method": ["At the other charge's structure Ni_Al(+1) has a lower electronic state than the one whose values are given: by 0.10 eV in DD-r²SCAN (net spin 0 μB).", "In HISS the carrier changes its orbital on the defect between the minima. The curves keep to one orbital, so barriers beyond that change are less sure."]}, "run_times": ["HSE06 relaxation and search for lower electronic states in our DFT code, 3 runs (190 atoms): 27 to 40 s each on one H100.", "HSE06 in our DFT code: both charges' relaxations, the points of both curves, and the searches for lower electronic states (190 atoms): 192 s on one H100.", "HSE06 relaxation of the perfect supercell, and band edges in the primitive cell, in our DFT code (190 atoms): 22 s on one H200.", "HSE06 electron–phonon couplings with the band edges in our DFT code (190 atoms): 118 s on one H100.", "DD-r²SCAN in our DFT code: both charges' relaxations, the points of both curves, and the searches for lower electronic states (190 atoms): 307 s on one H100.", "DD-r²SCAN relaxation of the perfect supercell, and band edges in the primitive cell, in our DFT code (190 atoms): 14 s on one H200.", "HISS in our DFT code: both charges' relaxations, the points of both curves, and the searches for lower electronic states (190 atoms): 286 s on one H100.", "HISS relaxation of the perfect supercell, and band edges in the primitive cell, in our DFT code (190 atoms): 28 s on one H200.", "r²SCAN in our DFT code: both charges' relaxations, the points of both curves, and the searches for lower electronic states (190 atoms): 744 s on 32 vCPUs (AMD EPYC 9755).", "r²SCAN relaxation of the perfect supercell, and band edges in the primitive cell, in our DFT code (190 atoms): 12 s on 32 vCPUs (AMD EPYC)."]}